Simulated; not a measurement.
{"formula": "CrGa4", "space_group": "Im-3m", "property": "phonon spectrum", "method": {"name": "harmonic phonons by finite displacements in r²SCAN", "program": "The DFT code for the forces and phonopy 4.13 for the interpolation, with our own scripts for the force constants and sums", "known_error": "In our tests on crystals that r²SCAN makes metals without moments, the entropy at 298 K was typically 2% from the measured one and at worst 13% too low (13 crystals), the highest optical frequency at Γ, without any longitudinal shift, typically 4% and at worst 14% (14), and the zone's boundary wasn't tested."}, "notes": ["The force constants are from frozen waves at 5 distinct wavevectors, on a superlattice that is at least 11 Å across.", "The electrons are smeared by 0.15 eV, which weakens any anomaly that comes from the Fermi surface.", "The sums over the modes are given whether or not the crystal survives to each temperature, and leave out anharmonicity, thermal expansion and the electrons' part.", "The k-points can move a metal's low modes far: in our tests a denser mesh raised one by half in one metal, and made a large imaginary one real in another.", "An instability that the Fermi surface causes between the calculated wavevectors could be missed, as could a weak one to a uniform strain.", "The Debye temperature is that of a Debye spectrum with the same mean frequency, and can lie far from the usual one, which rests on the sound waves.", "The dispersion's lines are in the reciprocal axes of the conventional cell, and run from Γ up to the wave that doubles the primitive cell. A point with * is interpolated, which is least sure for the lowest branches, and can make a real mode imaginary."], "caution": "Some of these results are doubtful; see the notes after them.", "values": {"has_imaginary_modes": false, "highest_frequency_cm-1": 384, "optical_frequencies_at_gamma_cm-1": [75, 75, 159, 159, 159, 187, 187, 187, 203, 341, 341, 341], "frequencies_at_zone_boundary_cm-1": {"H": [67, 67, 67, 125, 125, 125, 190, 190, 222, 222, 222, 279, 338, 338, 338], "N": [82, 83, 114, 116, 120, 127, 139, 162, 178, 190, 219, 255, 342, 351, 364]}, "dispersion_cm-1": {"(ζ, 0, 0)": {"ζ = 0": [0, 0, 0, 75, 75, 159, 159, 159, 187, 187, 187, 203, 341, 341, 341], "ζ = 1/4*": [50, 50, 74, 82, 83, 153, 153, 165, 189, 189, 197, 205, 342, 342, 361], "ζ = 1/2": [72, 80, 80, 101, 138, 138, 142, 178, 198, 198, 212, 220, 342, 342, 384], "ζ = 3/4*": [69, 77, 77, 118, 128, 128, 178, 187, 214, 214, 219, 251, 340, 340, 368], "ζ = 1": [67, 67, 67, 125, 125, 125, 190, 190, 222, 222, 222, 279, 338, 338, 338]}, "(ζ, ζ, 0)": {"ζ = 0": [0, 0, 0, 75, 75, 159, 159, 159, 187, 187, 187, 203, 341, 341, 341], "ζ = 1/8*": [37, 39, 57, 76, 78, 156, 158, 160, 186, 187, 194, 204, 341, 344, 349], "ζ = 1/4*": [64, 72, 78, 87, 103, 148, 154, 162, 182, 188, 209, 214, 342, 350, 362], "ζ = 3/8*": [79, 81, 97, 101, 130, 135, 142, 163, 179, 189, 215, 241, 342, 351, 366], "ζ = 1/2": [82, 83, 114, 116, 120, 127, 139, 162, 178, 190, 219, 255, 342, 351, 364]}, "(ζ, ζ, ζ)": {"ζ = 0": [0, 0, 0, 75, 75, 159, 159, 159, 187, 187, 187, 203, 341, 341, 341], "ζ = 1/4*": [83, 83, 87, 87, 111, 148, 154, 154, 184, 184, 207, 228, 348, 348, 360], "ζ = 1/2": [119, 119, 119, 126, 126, 126, 128, 128, 197, 197, 197, 251, 348, 348, 348], "ζ = 3/4*": [84, 91, 91, 114, 125, 125, 170, 170, 180, 214, 214, 253, 352, 352, 356], "ζ = 1": [67, 67, 67, 125, 125, 125, 190, 190, 222, 222, 222, 279, 338, 338, 338]}}, "density_of_states": {"bin_width_cm-1": 20, "percent_of_modes": [0, 0, 1, 6, 12, 8, 11, 8, 8, 10, 10, 2, 4, 0, 0, 0, 0, 15, 5, 0]}, "mean_frequency_cm-1": 188, "mean_frequency_by_element_cm-1": {"Cr": 317, "Ga": 156}, "debye_temperature_of_the_mean_frequency_K": 361, "widest_gap_cm-1": 59, "branch_groups": [{"branches": 12, "range_cm-1": [0, 279], "kinetic_energy_percent": {"Ga": 95}}, {"branches": 3, "range_cm-1": [338, 384], "kinetic_energy_percent": {"Cr": 81, "Ga": 19}}], "zero_point_energy_meV_per_atom": 35.0, "vibrational_free_energy_meV_per_atom": {"50 K": 35, "100 K": 31, "200 K": 14, "298 K": -14, "600 K": -141, "1000 K": -369}, "vibrational_entropy_J_per_K_mol_atoms": {"50 K": 2.8, "100 K": 10.1, "200 K": 22.7, "298 K": 31.5, "600 K": 48.2, "1000 K": 60.8}, "isochoric_heat_capacity_J_per_K_mol_atoms": {"50 K": 6.5, "100 K": 14.6, "200 K": 21.0, "298 K": 23.0, "600 K": 24.4, "1000 K": 24.8}, "isochoric_specific_heat_at_298_K_J_per_g_K": 0.347, "mean_on_site_force_constant_N_per_m": {"Cr": 326, "Ga": 119}, "rms_displacement_along_one_axis_at_298_K_Å": {"Cr": 0.054, "Ga": 0.085}, "rms_displacement_along_one_axis_at_0_K_Å": {"Cr": 0.034, "Ga": 0.043}}, "structure": {"cell": {"a": 5.6}, "sites": [["Cr", "2a", 0, 0, 0], ["Ga", "8c", 0.25, 0.25, 0.25]], "relaxed_in": "r²SCAN", "starting_structure": "a calculated one from the Materials Project"}, "ground_state": {"method": "r²SCAN", "program": "dft", "energy_above_hull_meV_per_atom": 0, "magnetic_order": "none"}, "notes_on_the_results": {"notes": ["The zone's boundary is listed only where a wave doubles the cell. The softest mode there has 100% of its kinetic energy on Ga. Ga moves furthest.", "It's calculated as a metal, without LO–TO splitting, so if the real crystal has a gap, the top of each band of modes may be too low."]}, "run_times": {"this_property": ["r²SCAN single point (5 atoms, 12×12×12 k-mesh): 10 s on 4 vCPUs (Intel Xeon).", "r²SCAN single point, 9 runs: from 24 s (5 atoms, 12×12×12 k-mesh) to 2.7 min (20 atoms, 432 k-points) on 16 vCPUs, summing to 8.8 min.", "phonopy, phonon spectrum and thermal properties from given force constants (5 atoms): 2 s on 4 vCPUs (AMD EPYC).", "phonopy, phonon density of states from given force constants (5 atoms): 2 s on 4 vCPUs (AMD EPYC).", "phonopy, phonon dispersion from given force constants (5 atoms): 2 s on 4 vCPUs (AMD EPYC).", "Together these used 2.4 vCPU-hours."]}}